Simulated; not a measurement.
{"formula": "SrFe2IrO6(O2)", "space_group": "P-1", "property": "relaxed structure and formation energy", "method": {"name": "r²SCAN+U (U = 2.5 eV on Fe)", "program": "dft", "known_error": "On oxides and halides with a U in our tests, it missed measured formation enthalpies by 0.03 eV per atom and volumes by 1% on average. Its competing phases and elements may have used any of our builds. Put on one zero, their energies agreed within 0.13 meV per atom in nine of ten, but about one magnetic run in fifty ended in another state."}, "notes": ["A learned potential took the relaxation's first steps, and DFT finished it. No distortion of lower symmetry was looked for, except any that an order of spins or orbitals brings, so the crystal may be unstable against one.", "The values with spin–orbit coupling rest on a further run, with no atom moved and the spins started along c. All the others leave it out.", "The hull is built from a list of measured and predicted phases of these elements, in the same method. Most of those were relaxed by a learned potential and then loosely by DFT, which in a few left the potential's cell as it was.", "The energies of the metals with a U, and of O₂, F₂ and Cl₂, each have a shift that is fitted to measured formation enthalpies.", "A label such as O1 counts that element's sites, in the structure's order.", "The formation energy is relative to fcc Sr (ferromagnetic in r²SCAN, unlike the real metal; the moments lower that metal by about 8 meV per Sr atom), Fe's fitted energy, fcc Ir and O₂'s fitted energy.", "Our list of phases has no other structure of this formula, so none was compared.", "Its two gaps alone don't show whether spin–orbit coupling has inverted the bands.", "The magnetic orders were compared without spin–orbit coupling, which is strong on Ir, and can change which is lowest.", "r²SCAN+U can choose the wrong magnetic order, or give one to a crystal that really has none."], "caution": "Some of these results are doubtful; see the notes after them.", "values": {"formation_energy_eV_per_atom": -1.431, "energy_above_hull_meV_per_atom": 142, "band_gap_eV": 0.0, "states_at_fermi_level_per_eV_per_atom": 0.06, "unenhanced_sommerfeld_coefficient_mJ_per_K2_per_mol_of_atoms": 0.15, "density_g_per_cm3": 5.84, "volume_Å3_per_atom": 12.31, "magnetic_order": "antiferromagnetic", "kind_of_order_is_decided_in_this_method": true, "net_moment_μB_per_formula_unit": 0.0, "formation_energy_with_spin_orbit_eV_per_atom": -1.438, "band_gap_with_spin_orbit_eV": 0.23, "dimensions_of_bonding": 3, "is_polar": false, "nearest_neighbours_Å": {"O–O": 1.47, "Fe–O": 1.91, "Ir–O": 1.91, "Sr–O": 2.47}, "neighbours": {"Sr": "6 O (2 at 2.47, 2 at 2.48 and 2 at 2.59 Å) [2 more O at 3.18 Å]", "Fe": "6 O (5 at 1.91 to 2.02 and 1 at 2.49 Å)", "Ir": "6 O (2 at 1.91, 2 at 1.92 and 2 at 1.93 Å) [IrO₆ octahedron, angles 84 to 96°]", "O1 and O2": "1 Fe at 1.91 Å, 1 Ir at 1.92 to 1.93 Å (Fe–O–Ir 131°) and 1 Sr at 2.47 to 2.48 Å", "O3": "2 Fe at 1.91 and 2.02 Å and 1 Ir at 1.91 Å", "O4": "1 O at 1.47 Å, 2 Fe at 1.99 and 2.49 Å and 1 Sr at 2.59 Å"}, "shortest_distances_of_other_pairs_Å": {"Fe–Fe": 2.84, "Fe–Ir": 3.44, "Sr–Ir": 3.55, "Sr–Fe": 3.81}, "lowest_mixture_of_other_formulas": [{"formula": "Fe2O3", "space_group": "R-3c", "share_of_atoms": 0.357, "formation_energy_eV_per_atom": -1.703, "structure_is_from": "the Materials Project"}, {"formula": "Sr4Ir6O19", "space_group": "I23", "share_of_atoms": 0.345, "formation_energy_eV_per_atom": -1.657, "structure_is_from": "Alexandria"}, {"formula": "Sr3Fe2IrO9", "space_group": "P-3m1", "share_of_atoms": 0.179, "formation_energy_eV_per_atom": -2.205, "structure_is_from": "Alexandria"}, {"formula": "O2", "share_of_atoms": 0.119}], "energy_above_that_mixture_meV_per_atom": 142}, "structure": {"cell": {"a": 4.549, "b": 4.581, "c": 7.093, "alpha": 90.93, "beta": 89.72, "gamma": 91.47}, "sites": [["Sr", "1a", 0, 0, 0], ["Fe", "2i", 0.4819, 0.5149, 0.3008], ["Ir", "1b", 0, 0, 0.5], ["O", "2i", 0.2168, 0.1837, 0.2993], ["O", "2i", 0.1991, 0.2056, 0.7031], ["O", "2i", 0.2846, 0.7001, 0.5069], ["O", "2i", 0.3792, 0.591, 0.0335]], "relaxed_in": "r²SCAN+U (U = 2.5 eV on Fe)", "before_relaxation": {"source": "a calculated one from the Alexandria database", "space_group": "P-1", "cell": {"a": 4.6, "b": 4.622, "c": 7.297, "alpha": 90.93, "beta": 92.28, "gamma": 91.25}, "sites": [["Sr", "1a", 0, 0, 0], ["Fe", "2i", 0.4792, 0.5107, 0.3052], ["Ir", "1b", 0, 0, 0.5], ["O", "2i", 0.2084, 0.1812, 0.3045], ["O", "2i", 0.2166, 0.1951, 0.7052], ["O", "2i", 0.2798, 0.6938, 0.5051], ["O", "2i", 0.3602, 0.5437, 0.04]]}}, "notes_on_the_results": {"notes": ["The states at the Fermi level are averaged over about 0.1 eV. Its bands overlap so little that this average may be what gives it most of them, so they and the Sommerfeld coefficient are only rough.", "Through its 6 O, Sr shares edges with 2 Ir, and corners with 8 Fe. Through its 6 O, Fe shares edges with 2 Fe, and corners with 4 Sr and 4 Ir. Through its 6 O, Ir shares edges with 2 Sr, and corners with 8 Fe.", "Occupations of the d shells' natural orbitals, out of 1 for each spin, with U = 2.5 eV on Fe: Fe, majority 0.99 × 4, 0.96 and minority 0.28, 0.24, 0.16, 0.12, 0.08.", "The electrons with a U may settle in several states, and this is the lowest that a search found in this cell.", "Any gap is under 0.05 eV, as the valence and conduction bands touch or nearly do.", "The crystal comes out as a metal with its U, which suits insulators: a U favours moments, and an order of charges or orbitals that would open a gap can be missed."]}, "run_times": {"relaxation_and_ground_state": ["The learned potential PET-OMat, first guess at the structure, which DFT may not use (12 atoms): 11 s on 4 vCPUs (Intel Xeon).", "r²SCAN+U single point (12 atoms, 60 k-points, spin-polarised): 40 s on 4 vCPUs (AMD EPYC).", "r²SCAN+U single point (24 atoms, 96 k-points, spin-polarised, light settings): 26 s on 16 vCPUs (AMD EPYC).", "r²SCAN+U search for the lowest filling of the orbitals, 2 runs (spin-polarised, light settings): 15 s (24 atoms, 12 k-points) and 17 s (12 atoms, 18 k-points) on 4 vCPUs (AMD EPYC).", "r²SCAN+U single point, 4 runs (spin-polarised): from 13 s (24 atoms, 16 k-points, light settings) to 26 s (12 atoms, 64 k-points) on 4 vCPUs (AMD EPYC), summing to 75 s.", "r²SCAN+U single point, 20 runs: from 7 s (12 atoms, 192 k-points, light settings) to 44 s (12 atoms, 648 k-points, spin-polarised) on 16 vCPUs (AMD EPYC), summing to 6.1 min.", "r²SCAN+U relaxation, 6 runs (spin-polarised): from 28 s (24 atoms, 64 k-points, 7 steps) to 65 s (24 atoms, 128 k-points, 5 steps) on 16 vCPUs (AMD EPYC), summing to 4.3 min.", "r²SCAN+U single point with band energies, 3 runs (24 atoms, 324 k-points, spin-polarised): from 59 s (bands at 45 k-points) to 92 s (bands at 414 k-points) on 16 vCPUs (AMD EPYC), summing to 3.8 min.", "r²SCAN+U single point with density of states (24 atoms, 98 k-points, 784-point k-mesh for the density of states, spin-polarised): 54 s on 16 vCPUs (AMD EPYC).", "r²SCAN+U+SOC single point with density of states (24 atoms, 98 k-points, 784-point k-mesh for the density of states): 19 min on 16 vCPUs (AMD EPYC).", "r²SCAN+U+SOC single point with band energies, 2 runs (24 atoms, 98 k-points): 92 s (with a search for the band edges over many further k-points) and 93 s (bands at 13 k-points) on 16 vCPUs (AMD EPYC).", "Together these used 10 vCPU-hours."]}}